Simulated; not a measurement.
{"formula": "Ba2Rh3Ir2B4", "space_group": "Fmmm", "property": "Bader charges", "method": {"name": "r²SCAN, with Bader's analysis of the density", "program": "our DFT code", "known_error": "In our tests on over 100 crystals, our DFT code's and VASP's mean charges of an element differed by 0.01 e in the median, and by about 0.3 e at most, in perchlorates, where our DFT code's match a calculation with all the electrons."}, "notes": ["Sites are numbered by element in the order of the structure's list, and are given only where an element's atoms differ by 0.05 e or more.", "A Bader charge is not an oxidation state: in a salt it's usually smaller, and in an alloy it also counts how the atoms share the space.", "Our own script averages the atoms' charges, and gives any maximum of the density on a bond between two like atoms of a non-metal or metalloid to those atoms.", "Electrons between the atoms, as in an electride, count as an atom's unless the density has a maximum there.", "The values leave out spin–orbit coupling."], "structure": {"cell": {"a": 5.599, "b": 10.525, "c": 11.311}, "sites": [["Ba", "8i", 0, 0, 0.357], ["Rh", "4a", 0, 0, 0], ["Rh", "8e", 0.25, 0.25, 0], ["Ir", "8f", 0.25, 0.25, 0.25], ["B", "16m", 0, 0.1677, 0.1283]], "relaxed_in": "r²SCAN", "starting_structure": "a calculated one, made by putting other elements into a structure from the Materials Project or the Crystallography Open Database and relaxing it with the learned potential PET-OMat"}, "values": {"mean_charges_e": {"Ba": 1.25, "Rh": -0.32, "Ir": -0.64, "B": -0.06}, "charges_of_unlike_sites_e": {"Rh1": -0.43, "Rh2": -0.26}, "mean_basin_volumes_Å3": {"Ba": 21.6, "Rh": 17.2, "Ir": 18.4, "B": 8.8}}, "ground_state": {"method": "r²SCAN", "program": "our DFT code", "energy_above_hull_meV_per_atom": 7, "magnetic_order": "none"}, "run_times": {"this_property": ["Our DFT code, r²SCAN single point with Bader charges (11 atoms, 640 k-points): 14 s on 16 vCPUs (AMD EPYC)."]}}